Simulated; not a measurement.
{"formula": "RaAl2O(BO3)2", "space_group": "R32", "property": "band gap", "method": {"name": "HSE06, without phonons or spin–orbit coupling, but for the values that name the coupling", "program": "dft"}, "notes": ["The change that spin–orbit coupling makes to the gap is from HSE06 made self-consistent with it.", "The remaining notes are on the crystal's structure and ground state.", "Nearly all the compounds of Ra from which the hull is built are copies of like elements' compounds, so a missing competing phase is likelier than usual."], "structure": {"cell": {"a": 5.085, "c": 24.613}, "sites": [["Ra", "3a", 0, 0, 0], ["Al", "6c", 0, 0, 0.4317], ["B", "6c", 0, 0, 0.2628], ["O", "3b", 0, 0, 0.5], ["O", "18f", 0.0256, 0.5481, 0.9326]], "relaxed_in": "r²SCAN", "starting_structure": "a guess, made by putting other elements into another crystal's structure, with its cell estimated from like compounds, by learned potentials and a fit to DFT's volumes"}, "values": {"band_gap_eV": 6.06, "gap_type": "direct", "valence_top_at": "Γ", "conduction_bottom_at": "Γ", "least_direct_gap_eV": 6.06, "band_gap_with_spin_orbit_eV": 6.06, "least_direct_gap_with_spin_orbit_eV": 6.06}, "ground_state": {"method": "r²SCAN", "program": "dft", "energy_above_hull_meV_per_atom": 16, "band_gap_eV": 4.92, "band_gap_with_spin_orbit_eV": 4.92, "magnetic_order": "none"}, "notes_on_the_results": {"on_the_method": {"known_error": "In our tests on 19 crystals other than halides to which it gave over 6 eV, HSE06 missed the measured gap, mostly an edge of absorption, by 0.65 eV on average, and was usually too narrow."}}, "run_times": {"this_property": ["HSE06 single point, 2 runs (12 atoms): 13 s (32 k-points) and 14 s (25 k-points) on 16 vCPUs (Intel Xeon).", "HSE06+SOC single point (12 atoms, 25 k-points): 3.1 min on 16 vCPUs (Intel Xeon).", "Together these used 58 vCPU-minutes."]}}